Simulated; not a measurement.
{"property": "capture of carriers at a defect's level", "host": "bixbyite In₂O₃", "formula": "In2O3", "space_group": "Ia-3", "defect": "Zn on a site of In next to a vacancy of In", "symbol": "Zn_In–v_In", "level": "(-2/-3)", "lies_on": "site 1 of In's 2 kinds (6 O at a mean 2.18 Å in the crystal) and site 2 of In's 2 kinds (6 O at a mean 2.19 Å in the crystal)", "method": "Every value is calculated by DFT, and not measured, in our plane-wave PAW DFT code. Each is under its method's name: the screened hybrid HSE06; DD-r²SCAN, which is r²SCAN with a share of 1/ε∞ = 0.232 of unscreened exact exchange; the middle-range hybrid HISS; or plain r²SCAN, whose gap is too narrow. The cell has 160 sites, on r²SCAN's lattice, with one mean-value k-point and smooth cutoffs centred on 510 eV (HSE06 and HISS) and 540 eV (DD-r²SCAN and r²SCAN). Each charge's start came from a search of many sites, shapes and spins in r²SCAN and HSE06, on an earlier build. HSE06 relaxed those starts. To find two states that a downhill path joins, one charge's structure is then given the other charge and relaxed. Each method relaxed both states at those spins, and followed each along the line through the minima, with closed shells kept unpolarised. Lower electronic states were searched for at both minima's structures, and not at the other points. The points take a looser SCF tolerance than the default, which moved a test's energy by under 0.2 meV. Where the carrier leaves its orbital on the defect, the difference of the two curves is extended as a straight line. Levels have Kumagai and Oba's correction (Phys. Rev. B 89, 195205), and count from that method's own band edges. The ions beyond the cell are added, as a second vibration that a point charge displaces, to the relaxation energies, Huang–Rhys factors, light, barriers and cross-sections. Cross-sections follow Alkauskas, Yan and Van de Walle (Phys. Rev. B 90, 075202), on each method's anharmonic curves. All take HSE06's electron–phonon coupling with the bands within 26 meV of the edge, uncorrected for the cell's charge, and a point charge's Sommerfeld factor at HSE06's harmonic mean mass. That analysis is by our own code. There is no spin–orbit coupling, dispersion term, vibrational entropy or narrowing of the gap by vibrations.", "lab_check": {"result": "This kind missed most of the marks that were set before it was compared with measurements. Only its levels passed. The figures are HSE06's, mostly for Si, Ge and GaN, and no gate oxide or silicon nitride was checked.", "levels": "Passed in HSE06 and DD-r²SCAN, and missed in the other two. 55 of 57 were found, and missed by 0.13 eV on average (10% of the gap), and by up to 0.67. DD-r²SCAN's missed by 0.13, HISS's by 0.18 and r²SCAN's by 0.28. Differences within a host missed by 0.14 eV, which is 90% of their mean size, though those over 0.2 eV had the right sign in 93% of pairs. The only three in oxides (Ga₂O₃ and ZnO) were all about 0.4 eV too shallow (34 to 71% of their depth). HSE06's gaps of GaN and AlN are 8% too narrow, and the other hybrids' 5 to 16% too wide. Oxides' gaps may be further off.", "relaxation_energies": "Missed. 20 were too large by 0.17 eV on average (53% of the measured mean), as an offset and not a factor, and the other hybrids' were larger still. In GaN about 0.07 eV of that comes from how the measured ones are defined. Changes within a host were good to 28%, and those over 0.1 eV had the right sign in 96% of pairs. Ten phonon energies were 37% too low, largely as they leave out the ions beyond the cell.", "light": "Missed. All 16 energies were too low, by 0.45 eV on average (17%; DD-r²SCAN's missed by 12% and HISS's by 11%) and by up to 1.3 in ZnO, though changes over 0.2 eV within a host all had the right sign. Ten widths in GaN were within 11% on average, but their order was unreliable.", "cross_sections": "Missed badly. 30 of 44 got a value. The 16 that release under three times their relaxation energy were off by a median factor of 10, and by up to 10⁵. The other 14 were off by a median factor of about 6,000, and by up to 10¹⁰ or more, nearly all too low, as were all 7 at attractive centres.", "barriers": "Missed. The cross-sections' own had a value for only 11, which missed by 0.02 eV on average, or as much as their size. Of the 16 classical barriers on the curves, 8 were under 0.1 eV, and the rest were 0.12 to 2.3 eV. So a high barrier or a small cross-section here doesn't show that the real capture is slow."}, "known_error": "A random sample, of 69 levels of 25 defects, was repeated in HSE06 in a cell about twice as large, at one k-point. In gaps over 2 eV the levels moved by 0.3% of the gap on average, the relaxation energies by 1.5% of their mean and the barriers by 5% of theirs. In narrower gaps those were 1.3%, 7% and 27%, the last mostly in a few cases. Cross-sections typically moved under twofold, but at worst by over 10⁵ (in Ge). By the later, fuller set of those repeats, about one in nine distances between the minima, and one in seven Huang–Rhys factors, moved by 10% or more. Searching 26 crossings in all coordinates changed their barriers by about 20% of their mean, and lowered 5 by over 0.1 eV. In a small cell, VASP's HSE06 repeated 172 sums of the two relaxation energies to 0.3% of their mean in the wider gaps, and to 0.5% in the narrower. In one more it ended in another electronic state, and was 55% higher. A barrier that rests on an extended curve is rough. Searching 61 defects again, with three times the random moves, found a lower state at 7 of their 183 stable charges (4%).", "definitions": "Q is the mass-weighted distance along the straight line from the higher charge's minimum (x = 0) to the lower's (x = 1). A charge's relaxation energy is its energy at the other's structure above its own minimum. Its phonon energy is from the cell's curvature along Q about that minimum, and its Huang–Rhys factor counts the phonons in its relaxation. A barrier on the curves is the least classical energy at which the two states meet, with the carrier at its band's edge. Tunnelling or a crossing off the line can make a real activation energy far lower, and a repulsive centre's field adds to it. Marcus's is (released − λ)²/4λ, for the mean relaxation energy λ, where the two are within twofold. A capture is inverted if it releases more than the final charge's relaxation energy. Light's energies are vertical ones, between the level and that band's edge. They're given where they lie in the gap and both charges keep the carrier on the defect, and don't show that it glows. A width is at half height, for a Gaussian. It takes one vibration along the line for all those in the cell, and so is narrower than they would give wherever soft and stiff ones both take part. A cross-section is for direct capture by many phonons alone, into one final structure, and is the coefficient over √(3kT/m), with the density-of-states mass. It leaves out capture through excited or hydrogen-like states, other vibrations, Auger capture and light, so a real one can be far larger. The carrier is taken to be in its band, though many oxides trap holes by themselves. A host's atom between the sites, with an empty site beside it, has sometimes just swung aside by about 1 Å, with its bonds whole. A small v is a vacancy.", "notes_with_values_in_HSE06_unless_they_name_another_method": ["In this host HSE06 traps a hole with no defect, about 0.12 eV from its band's edge. So a defect binds one only by as much as its level is deeper than that.", "Some of these results are doubtful; see the notes after them."], "band_gap_eV": {"HSE06": 2.6, "DD-r²SCAN": 3.52, "HISS": 3.55, "r²SCAN": 1.67}, "level_above_valence_band_eV": {"HSE06": 2.39, "DD-r²SCAN": 2.64, "HISS": 2.88, "r²SCAN": 1.37}, "distance_between_the_minima_u½Å": {"HSE06": 7.35, "DD-r²SCAN": 7.35, "HISS": 7.62, "r²SCAN": 7.06}, "longest_move_of_an_atom_Å": {"HSE06": 1.35, "DD-r²SCAN": 1.35, "HISS": 1.41, "r²SCAN": 1.24}, "part_of_each_relaxation_energy_from_ions_beyond_the_cell_eV": 0.22, "states": [{"charge": -2, "net_spin_μB": 0, "structure_in_HSE06": "One O lies between the sites, with 1 O at 1.46 Å, 1 Zn at 1.95 Å and 1 In at 2.11 Å. One Zn lies 0.33 Å from a 6-fold site of In, with 5 O at 1.95 to 2.38 Å. A 6-fold site of In is empty, 3.46 Å from the O and 3.96 Å from the Zn. A 4-fold site of O is empty, 1.52 Å from the O and 2.37 Å from the Zn. The two empty sites are 2.18 Å apart. Those two atoms are 1.95 Å apart.", "relaxation_energy_eV": {"HSE06": 2.52, "DD-r²SCAN": 2.79, "HISS": 3.44, "r²SCAN": 1.06}, "phonon_energy_meV": {"HSE06": 58, "DD-r²SCAN": 59, "HISS": 64, "r²SCAN": 50}, "Huang_Rhys_factor": {"HSE06": 42.0, "DD-r²SCAN": 46.0, "HISS": 53.0, "r²SCAN": 20.0}}, {"charge": -3, "net_spin_μB": 1, "structure_in_HSE06": "One Zn lies on a 6-fold site of In, with 6 O at 2.07 to 2.31 Å. A 6-fold site of In is empty, 3.92 Å from the Zn.", "relaxation_is_a_rough_one_from_an_extended_curve_in": "HSE06, DD-r²SCAN, HISS and r²SCAN", "relaxation_energy_eV": {"HSE06": 3.99, "DD-r²SCAN": 4.23, "HISS": 4.78, "r²SCAN": 3.51}, "phonon_energy_meV": {"HSE06": 31, "DD-r²SCAN": 33, "HISS": 34, "r²SCAN": 29}, "Huang_Rhys_factor": {"HSE06": 120.0, "DD-r²SCAN": 120.0, "HISS": 140.0, "r²SCAN": 120.0}}], "electron_capture": {"reaction": "Zn_In–v_In(-2) + e⁻ → Zn_In–v_In(-3)", "centre": "repulsive", "energy_released_eV": {"HSE06": 0.22, "DD-r²SCAN": 0.88, "HISS": 0.66, "r²SCAN": 0.3}, "Marcus's_barrier_eV": {"HSE06": 0.71, "DD-r²SCAN": 0.49, "HISS": 0.72}, "absorbed_light_that_frees_the_carrier_eV": {"r²SCAN": 1.36}, "no_cross_section": "No usable electron–phonon coupling was obtained."}, "hole_capture": {"reaction": "Zn_In–v_In(-3) + h⁺ → Zn_In–v_In(-2)", "centre": "attractive", "energy_released_eV": {"HSE06": 2.39, "DD-r²SCAN": 2.64, "HISS": 2.88, "r²SCAN": 1.37}, "barrier_on_the_curves_eV": {"HSE06": 0.02, "DD-r²SCAN": 0.02}, "Marcus's_barrier_eV": {"HSE06": 0.06, "DD-r²SCAN": 0.05, "HISS": 0.09}, "emitted_light_eV": {"r²SCAN": 0.31}, "no_cross_section": "No usable electron–phonon coupling was obtained."}, "agreement_between_methods": {"the_level_lies": {"in the gap's upper half": "HSE06, DD-r²SCAN, HISS and r²SCAN"}, "the_lower_barrier_on_the_curves_is": {"the hole's": "HSE06, DD-r²SCAN, HISS and r²SCAN"}, "the_electron's_capture_is": {"not inverted": "HSE06, DD-r²SCAN, HISS and r²SCAN"}, "the_hole's_capture_is": {"not inverted": "HSE06, DD-r²SCAN and HISS", "inverted": "r²SCAN"}, "range_of_λ_among_the_hybrids_as_percent_of_its_mean": 24}, "atoms_in_HSE06": {"orbital_that_takes_the_carrier": "By Löwdin's projections at x = 0.5 and one k-point, which can make like atoms differ, it has 46% on O1 (mostly p) and 38% on O2 (mostly p), and 1% on the half of the atoms that is furthest from the defect.", "bonds_and_near_distances_that_change_most_Å_from_-2_to_-3": ["O1–In2 3.431 → 2.226", "O2–O1 1.463 → 2.603", "O2–In1 2.546 → 2.174", "O2–Zn1 2.674 → 2.313", "O1–In1 2.106 → 2.280", "O6–O10 3.649 → 3.819", "O7–Zn1 2.383 → 2.218", "O9–O6 4.766 → 4.899", "O6–O8 3.644 → 3.763"], "columns": "atom | place at x = 0, in Å from the defect's middle | move to x = 1, in Å | moments at x = 0 and 1, in μB | Bader charges likewise", "nearest_atoms": ["Zn1 | -1.13 0.79 -1.27 | -0.02 -0.21 0.07 | 0.00 0.01 | 1.36 1.38", "O1 | -1.06 -0.79 -0.12 | 1.33 0.19 -0.14 | 0.00 0.86 | -0.71 -0.76", "O2 | -2.48 -1.07 0.11 | 0.19 0.09 -0.03 | 0.00 0.06 | -0.74 -1.29", "O3 | 0.43 1.45 -2.22 | -0.02 0.02 -0.03 | 0.00 0.00 | -1.32 -1.31", "O4 | -2.35 1.96 -2.37 | 0.00 -0.04 0.02 | 0.00 0.00 | -1.32 -1.32", "In1 | -0.60 -1.82 1.66 | -0.15 0.12 -0.21 | 0.00 0.01 | 1.96 1.97", "O5 | -1.93 1.85 0.40 | 0.03 -0.02 -0.01 | 0.00 0.00 | -1.31 -1.31", "O6 | 0.76 -1.00 2.90 | -0.14 -0.10 -0.03 | 0.00 0.00 | -1.27 -1.29", "O7 | -1.96 -0.88 -2.76 | 0.06 0.01 0.05 | 0.00 0.01 | -1.30 -1.31", "O8 | 3.26 -1.02 0.25 | 0.06 0.03 0.00 | 0.00 0.01 | -1.27 -1.29", "O9 | 2.91 2.06 -0.05 | 0.01 0.02 -0.01 | 0.00 0.00 | -1.29 -1.29", "In2 | 1.97 -2.22 -0.85 | -0.12 0.14 0.06 | 0.00 0.01 | 1.92 1.97", "O10 | 3.24 1.67 3.02 | 0.01 -0.01 0.01 | 0.00 0.00 | -1.29 -1.29", "O11 | 0.15 1.98 2.58 | 0.01 -0.02 0.00 | 0.00 0.00 | -1.29 -1.29"]}, "curves_in_HSE06": {"columns": "x | Q in u½Å | the cell's energy in eV above its own minimum, of Zn_In–v_In(-2) | of Zn_In–v_In(-3). Brackets mark a point that the curve leaves out, as one charge's electrons are changing their state there or before it, and a dash one that wasn't obtained.", "points": ["-0.28 | -2.04 | 2.660 | (4.221)", "-0.22 | -1.61 | 1.450 | (3.011)", "-0.16 | -1.15 | 0.637 | (2.200)", "-0.10 | -0.73 | 0.230 | (1.794)", "0.00 | 0.00 | 0.000 | (1.566)", "0.10 | 0.74 | 0.157 | (1.724)", "0.20 | 1.47 | 0.517 | (2.076)", "0.30 | 2.21 | 0.960 | 1.696", "0.40 | 2.94 | 1.406 | 1.217", "0.50 | 3.68 | 1.796 | 0.862", "0.60 | 4.41 | 2.072 | 0.593", "0.70 | 5.15 | 2.210 | 0.379", "0.80 | 5.88 | 2.253 | 0.199", "0.90 | 6.62 | 2.264 | 0.059", "1.00 | 7.35 | 2.295 | 0.000", "1.16 | 8.53 | 2.504 | 0.199", "1.27 | 9.36 | 2.862 | 0.620", "1.40 | 10.30 | (3.563) | 1.395", "1.54 | 11.32 | (4.689) | 2.627"]}, "host_crystal": {"primitive_cell_Å": ["5.0785 5.0785 5.0785", "5.0785 -5.0785 -5.0785", "-5.0785 5.0785 -5.0785"], "supercell_matrix": [[-1, 1, 0], [-1, -1, -2], [-1, -2, -1]], "nearest_image_Å": 14.4, "means_over_directions_in_r²SCAN": {"optical_permittivity": 4.31, "static_permittivity": 10.5, "mean_longitudinal_optical_phonon_meV": 70}, "masses_of_one_band_and_valley_in_HSE06": {"electron": {"density_of_states": 0.22, "harmonic_mean": 0.22}, "hole": {"density_of_states": 5.0, "harmonic_mean": 4.4}}}, "notes_on_the_results": {"notes_with_values_in_HSE06_unless_they_name_another_method": ["This Zn_In–v_In(-2) lies 0.07 eV above the lowest that was found at that charge, which lies on site 2 of In's 2 kinds (6 O at a mean 2.19 Å in the crystal) and site 2 of In's 2 kinds (6 O at a mean 2.19 Å in the crystal). The level between the two charges' lowest states, which needs a change of site, is at 2.46 eV from the valence band's edge.", "Zn_In–v_In(-2) is never the lowest charge (a negative U), by at least 0.14 eV: -1 and -4 are equal at 2.56 eV from the valence band's edge, though their lowest states and its own aren't all on one kind of site.", "At the other charge's structure Zn_In–v_In(-2) has a lower electronic state than the one whose values are given: by 0.97 eV in HSE06 (net spin 2 μB), 1.36 eV in DD-r²SCAN (net spin 0 μB), 1.59 eV in HISS (net spin 2 μB) and 0.45 eV in r²SCAN (net spin 2 μB).", "Zn_In–v_In(-3) is never the lowest charge (a negative U), by at least 0.04 eV: -1 and -4 are equal at 2.56 eV from the valence band's edge.", "In the search for starts this pair at -2 and -3 lay above its separated parts at every Fermi level, so there it isn't bound, and would last only while they can't move.", "In HSE06, DD-r²SCAN and HISS an atom moves by over 0.6 Å, so one straight vibration describes the change only roughly.", "In r²SCAN a curve has a hump between the minima, so the straight line is a poor path, and its barriers, phonon energies and cross-sections may be far off."]}, "run_times": ["HSE06 relaxation and search for lower electronic states in our DFT code, 4 runs (159 atoms): 24 to 42 s each on one H100.", "HSE06 in our DFT code: both charges' relaxations, the points of both curves, and the searches for lower electronic states (159 atoms): 396 s on one H100.", "HSE06 relaxation of the perfect supercell, and band edges in the primitive cell, in our DFT code (160 atoms): 18 s on one H200.", "DD-r²SCAN in our DFT code: both charges' relaxations, the points of both curves, and the searches for lower electronic states (159 atoms): 499 s on one H100.", "DD-r²SCAN relaxation of the perfect supercell, and band edges in the primitive cell, in our DFT code (160 atoms): 17 s on one H100.", "HISS in our DFT code: both charges' relaxations, the points of both curves, and the searches for lower electronic states (159 atoms): 494 s on one H100.", "HISS relaxation of the perfect supercell, and band edges in the primitive cell, in our DFT code (160 atoms): 38 s on one H200.", "r²SCAN in our DFT code: both charges' relaxations, the points of both curves, and the searches for lower electronic states (159 atoms): 1,800 s on 32 vCPUs (AMD EPYC 9755).", "r²SCAN relaxation of the perfect supercell, and band edges in the primitive cell, in our DFT code (160 atoms): 28 s on 32 vCPUs (AMD EPYC)."]}